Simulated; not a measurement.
{"material": "amorphous Zr₀.₉Er₀.₁O₁.₆₇N₀.₁₉ on GaN", "family": "amorphous insulators on GaN and silicon carbide", "design": {"channel": "GaN", "host": "Zr", "guest": "Er", "share": 0.1, "nitrogen": 0.1}, "what": "one periodic stack of amorphous Zr₀.₉Er₀.₁O₁.₆₇N₀.₁₉ and GaN(0001), with two interfaces", "formula": "Er4Ga120Zr34H18N128O71", "method": "Quenched from the melt with the learned potential PET-MAD, and partly relaxed in r²SCAN (our DFT code) with the channel's inner planes held. The barriers use this stack's line-up, HSE06 edges for the channel, and dielectric-dependent PBE0 edges for the vibrating glass. The channel is two mirrored halves, whose backs are capped with hydrogen and face each other across a gap.", "check_against_measurements": {"summary": "Barriers for holes were compared with 18 photoemission values from three groups, mostly of simple oxides on GaN. A change of insulator within one group's values was 0.63 eV off, against 1.03 eV for predicting no change, but among the metal oxides alone it was hardly better than predicting no change. Barriers for electrons failed the same check (1.6 eV off, no better than no change), and oxynitrides, the interface's own dipole and the other properties are unchecked.", "properties": {"barrier for holes": {"bar": "missed, with an error in a change of 0.63 eV, where 0.5 was allowed and predicting no change gives 1.03", "least_change_taken_as_resolved": "0.65 eV"}}, "failed": {"barrier for electrons": "an error in a change of 1.63 eV, against a bar of 0.50 and 1.60 for predicting no change"}}, "known_limit": "Against 12 measured cases on GaN and SiC, ten of this method's conduction edges were within about 0.8 eV, as often high as low. MgO's was about 3 eV too low, and that of an oxide of Al and Ti 1.5 eV too high. So a change in the barrier for electrons between insulators was no better than predicting none. Where our DFT code holds a lanthanide's 4f shell in the core, it uses pslibrary's PAW files with an added f projector. That projector was set by agreement with VASP, so a repeat in VASP isn't wholly independent.", "caveats": ["The learned potential treated Er as Y. DFT has Er with its 4f shell in the core, so the edges leave out any 4f levels.", "By our own rule, a cell is partly crystallised if its cations' strongest Bragg peak is over half a perfect crystal's. Glassy ones have 0.15 to 0.4 of it, and some lie between.", "The hybrid's gaps of these glasses can miss those of real films by about 2 eV either way. Silica's is 9.9 eV against a measured 8.9 (Afanas'ev and Stesmans, 2000), and MgO's barriers on GaN are 2.3 eV for holes and 0.1 for electrons, against a measured 1.2 and 2.8 (Supardan and colleagues, 2019)."], "against_photoemission": "This very pair wasn't compared. In the check's ZrO₂ on GaN, the insulator's conduction edge over the channel's valence edge is 0.32 eV below one group's measured value, and the barrier for holes is 0.75 eV above one group's measured value. Nitrogen moves the valence edge, and this design may miss by another amount.", "quench_ps": 13.8, "partly_crystallised": false, "strongest_bragg_peak_of_the_cations": 0.282, "barriers_ev": {"electrons": 0.964, "holes": 0.478}, "r2scan_gap_at_one_k_point_ev": 2.401, "largest_force_left_ev_angstrom": 0.105, "structure_from_learned_potential": {"lattice_angstrom": [[9.567, 5.524, 0.0], [-9.567, 5.524, 0.0], [0.0, 0.0, 44.853]], "sites_fractional": [["Ga", 0.0008, 0.5012, 0.6261], ["Ga", 0.1744, 0.8336, 0.6282], ["Ga", 0.0015, 0.995, 0.6223], ["Ga", 0.1681, 0.331, 0.6241], ["Ga", 0.3301, 0.6574, 0.6258], ["Ga", 0.3352, 0.1654, 0.6268], ["Ga", 0.5024, 0.4968, 0.6265], ["Ga", 0.6673, 0.8273, 0.6213], ["Ga", 0.503, 0.005, 0.6234], ["Ga", 0.673, 0.3318, 0.6286], ["Ga", 0.8346, 0.6678, 0.624], ["Ga", 0.8337, 0.1575, 0.624], ["N", 0.1688, 0.6657, 0.6116], ["N", 0.3348, 0.0005, 0.6113], ["N", 0.1693, 0.1647, 0.6108], ["N", 0.3352, 0.4964, 0.6105], ["N", 0.4976, 0.8318, 0.6122], ["N", 0.5043, 0.3297, 0.613], ["N", 0.6653, 0.6601, 0.6097], ["N", 0.8348, 0.9936, 0.6089], ["N", 0.6711, 0.1671, 0.6107], ["N", 0.8341, 0.4989, 0.6114], ["N", 0.0073, 0.8303, 0.6112], ["N", 0.9994, 0.3317, 0.6124], ["Ga", 0.1668, 0.6669, 0.5681], ["Ga", 0.3325, 0.9999, 0.5678], ["Ga", 0.1678, 0.1668, 0.5673], ["Ga", 0.3342, 0.5, 0.5674], ["Ga", 0.4987, 0.8329, 0.5676], ["Ga", 0.501, 0.3328, 0.5688], ["Ga", 0.6661, 0.6646, 0.5668], ["Ga", 0.8337, 0.9997, 0.5662], ["Ga", 0.6673, 0.1677, 0.5675], ["Ga", 0.833, 0.4991, 0.568], ["Ga", 0.0016, 0.8323, 0.5676], ["Ga", 0.0001, 0.3339, 0.568], ["N", 0.0, 0.5, 0.5534], ["N", 0.1667, 0.8333, 0.5534], ["N", 0.0, 0.0, 0.5534], ["N", 0.1667, 0.3333, 0.5534], ["N", 0.3333, 0.6667, 0.5534], ["N", 0.3333, 0.1667, 0.5534], ["N", 0.5, 0.5, 0.5534], ["N", 0.6667, 0.8333, 0.5534], ["N", 0.5, 0.0, 0.5534], ["N", 0.6667, 0.3333, 0.5534], ["N", 0.8333, 0.6667, 0.5534], ["N", 0.8333, 0.1667, 0.5534], ["Ga", 0.0, 0.5, 0.5097], ["Ga", 0.1667, 0.8333, 0.5097], ["Ga", 0.0, 0.0, 0.5097], ["Ga", 0.1667, 0.3333, 0.5097], ["Ga", 0.3333, 0.6667, 0.5097], ["Ga", 0.3333, 0.1667, 0.5097], ["Ga", 0.5, 0.5, 0.5097], ["Ga", 0.6667, 0.8333, 0.5097], ["Ga", 0.5, 0.0, 0.5097], ["Ga", 0.6667, 0.3333, 0.5097], ["Ga", 0.8333, 0.6667, 0.5097], ["Ga", 0.8333, 0.1667, 0.5097], ["N", 0.1667, 0.6667, 0.4955], ["N", 0.3333, 1.0, 0.4955], ["N", 0.1667, 0.1667, 0.4955], ["N", 0.3333, 0.5, 0.4955], ["N", 0.5, 0.8333, 0.4955], ["N", 0.5, 0.3333, 0.4955], ["N", 0.6667, 0.6667, 0.4955], ["N", 0.8333, 1.0, 0.4955], ["N", 0.6667, 0.1667, 0.4955], ["N", 0.8333, 0.5, 0.4955], ["N", 0.0, 0.8333, 0.4955], ["N", 1.0, 0.3333, 0.4955], ["Ga", 0.1667, 0.6667, 0.4518], ["Ga", 0.3333, 1.0, 0.4518], ["Ga", 0.1667, 0.1667, 0.4518], ["Ga", 0.3333, 0.5, 0.4518], ["Ga", 0.5, 0.8333, 0.4518], ["Ga", 0.5, 0.3333, 0.4518], ["Ga", 0.6667, 0.6667, 0.4518], ["Ga", 0.8333, 1.0, 0.4518], ["Ga", 0.6667, 0.1667, 0.4518], ["Ga", 0.8333, 0.5, 0.4518], ["Ga", 0.0, 0.8333, 0.4518], ["Ga", 1.0, 0.3333, 0.4518], ["N", 0.0, 0.5, 0.4376], ["N", 0.1667, 0.8333, 0.4376], ["N", 0.0, 0.0, 0.4376], ["N", 0.1667, 0.3333, 0.4376], ["N", 0.3333, 0.6667, 0.4376], ["N", 0.3333, 0.1667, 0.4376], ["N", 0.5, 0.5, 0.4376], ["N", 0.6667, 0.8333, 0.4376], ["N", 0.5, 0.0, 0.4376], ["N", 0.6667, 0.3333, 0.4376], ["N", 0.8333, 0.6667, 0.4376], ["N", 0.8333, 0.1667, 0.4376], ["Ga", 0.0, 0.5, 0.3939], ["Ga", 0.1667, 0.8333, 0.3939], ["Ga", 0.0, 0.0, 0.3939], ["Ga", 0.1667, 0.3333, 0.3939], ["Ga", 0.3333, 0.6667, 0.3939], ["Ga", 0.3333, 0.1667, 0.3939], ["Ga", 0.5, 0.5, 0.3939], ["Ga", 0.6667, 0.8333, 0.3939], ["Ga", 0.5, 0.0, 0.3939], ["Ga", 0.6667, 0.3333, 0.3939], ["Ga", 0.8333, 0.6667, 0.3939], ["Ga", 0.8333, 0.1667, 0.3939], ["N", 0.1667, 0.6667, 0.3797], ["N", 0.3333, 1.0, 0.3797], ["N", 0.1667, 0.1667, 0.3797], ["N", 0.3333, 0.5, 0.3797], ["N", 0.5, 0.8333, 0.3797], ["N", 0.5, 0.3333, 0.3797], ["N", 0.6667, 0.6667, 0.3797], ["N", 0.8333, 1.0, 0.3797], ["N", 0.6667, 0.1667, 0.3797], ["N", 0.8333, 0.5, 0.3797], ["N", 0.0, 0.8333, 0.3797], ["N", 1.0, 0.3333, 0.3797], ["H", 0.3333, 1.0, 0.3569], ["H", 0.1667, 0.1667, 0.3569], ["H", 0.3333, 0.5, 0.3569], ["H", 0.5, 0.8333, 0.3569], ["H", 0.6667, 0.6667, 0.3569], ["H", 0.6667, 0.1667, 0.3569], ["H", 0.8333, 0.5, 0.3569], ["H", 0.0, 0.8333, 0.3569], ["H", 1.0, 0.3333, 0.3569], ["Ga", 0.9997, 0.5083, 0.9966], ["Ga", 0.1609, 0.8388, 0.9976], ["Ga", 0.9973, 0.0058, 0.9993], ["Ga", 0.1668, 0.3394, 0.9998], ["Ga", 0.3347, 0.6705, 0.0008], ["Ga", 0.3328, 0.172, 0.0025], ["Ga", 0.5, 0.5056, 0.004], ["Ga", 0.669, 0.845, 0.001], ["Ga", 0.4949, 0.0023, 0.9993], ["Ga", 0.6629, 0.3388, 0.0016], ["Ga", 0.8297, 0.6719, 0.0007], ["Ga", 0.835, 0.1789, 0.9987], ["N", 0.1656, 0.6726, 0.0124], ["N", 0.3294, 0.0016, 0.014], ["N", 0.1636, 0.1709, 0.0142], ["N", 0.3311, 0.5037, 0.0154], ["N", 0.5, 0.8401, 0.0146], ["N", 0.4982, 0.3379, 0.0164], ["N", 0.6668, 0.6763, 0.0153], ["N", 0.835, 0.0119, 0.0136], ["N", 0.664, 0.1693, 0.0135], ["N", 0.8334, 0.5043, 0.0136], ["N", 0.9973, 0.8396, 0.0141], ["N", 0.9998, 0.3431, 0.0134], ["Ga", 0.1659, 0.6672, 0.0568], ["Ga", 0.3327, 0.9992, 0.0576], ["Ga", 0.1657, 0.1671, 0.0578], ["Ga", 0.3324, 0.5002, 0.0585], ["Ga", 0.5001, 0.8343, 0.058], ["Ga", 0.5, 0.3334, 0.0591], ["Ga", 0.6675, 0.6684, 0.0585], ["Ga", 0.8342, 0.0021, 0.0576], ["Ga", 0.6664, 0.1663, 0.0574], ["Ga", 0.8344, 0.5006, 0.0575], ["Ga", 0.0004, 0.8345, 0.0575], ["Ga", 0.9998, 0.335, 0.0572], ["N", 0.0, 0.5, 0.0722], ["N", 0.1667, 0.8333, 0.0722], ["N", 0.0, 0.0, 0.0722], ["N", 0.1667, 0.3333, 0.0722], ["N", 0.3333, 0.6667, 0.0722], ["N", 0.3333, 0.1667, 0.0722], ["N", 0.5, 0.5, 0.0722], ["N", 0.6667, 0.8333, 0.0722], ["N", 0.5, 0.0, 0.0722], ["N", 0.6667, 0.3333, 0.0722], ["N", 0.8333, 0.6667, 0.0722], ["N", 0.8333, 0.1667, 0.0722], ["Ga", 0.0, 0.5, 0.1158], ["Ga", 0.1667, 0.8333, 0.1158], ["Ga", 0.0, 0.0, 0.1158], ["Ga", 0.1667, 0.3333, 0.1158], ["Ga", 0.3333, 0.6667, 0.1158], ["Ga", 0.3333, 0.1667, 0.1158], ["Ga", 0.5, 0.5, 0.1158], ["Ga", 0.6667, 0.8333, 0.1158], ["Ga", 0.5, 0.0, 0.1158], ["Ga", 0.6667, 0.3333, 0.1158], ["Ga", 0.8333, 0.6667, 0.1158], ["Ga", 0.8333, 0.1667, 0.1158], ["N", 0.1667, 0.6667, 0.1301], ["N", 0.3333, 1.0, 0.1301], ["N", 0.1667, 0.1667, 0.1301], ["N", 0.3333, 0.5, 0.1301], ["N", 0.5, 0.8333, 0.1301], ["N", 0.5, 0.3333, 0.1301], ["N", 0.6667, 0.6667, 0.1301], ["N", 0.8333, 1.0, 0.1301], ["N", 0.6667, 0.1667, 0.1301], ["N", 0.8333, 0.5, 0.1301], ["N", 0.0, 0.8333, 0.1301], ["N", 1.0, 0.3333, 0.1301], ["Ga", 0.1667, 0.6667, 0.1737], ["Ga", 0.3333, 1.0, 0.1737], ["Ga", 0.1667, 0.1667, 0.1737], ["Ga", 0.3333, 0.5, 0.1737], ["Ga", 0.5, 0.8333, 0.1737], ["Ga", 0.5, 0.3333, 0.1737], ["Ga", 0.6667, 0.6667, 0.1737], ["Ga", 0.8333, 1.0, 0.1737], ["Ga", 0.6667, 0.1667, 0.1737], ["Ga", 0.8333, 0.5, 0.1737], ["Ga", 0.0, 0.8333, 0.1737], ["Ga", 1.0, 0.3333, 0.1737], ["N", 0.0, 0.5, 0.188], ["N", 0.1667, 0.8333, 0.188], ["N", 0.0, 0.0, 0.188], ["N", 0.1667, 0.3333, 0.188], ["N", 0.3333, 0.6667, 0.188], ["N", 0.3333, 0.1667, 0.188], ["N", 0.5, 0.5, 0.188], ["N", 0.6667, 0.8333, 0.188], ["N", 0.5, 0.0, 0.188], ["N", 0.6667, 0.3333, 0.188], ["N", 0.8333, 0.6667, 0.188], ["N", 0.8333, 0.1667, 0.188], ["Ga", 0.0, 0.5, 0.2316], ["Ga", 0.1667, 0.8333, 0.2316], ["Ga", 0.0, 0.0, 0.2316], ["Ga", 0.1667, 0.3333, 0.2316], ["Ga", 0.3333, 0.6667, 0.2316], ["Ga", 0.3333, 0.1667, 0.2316], ["Ga", 0.5, 0.5, 0.2316], ["Ga", 0.6667, 0.8333, 0.2316], ["Ga", 0.5, 0.0, 0.2316], ["Ga", 0.6667, 0.3333, 0.2316], ["Ga", 0.8333, 0.6667, 0.2316], ["Ga", 0.8333, 0.1667, 0.2316], ["N", 0.1667, 0.6667, 0.2459], ["N", 0.3333, 1.0, 0.2459], ["N", 0.1667, 0.1667, 0.2459], ["N", 0.3333, 0.5, 0.2459], ["N", 0.5, 0.8333, 0.2459], ["N", 0.5, 0.3333, 0.2459], ["N", 0.6667, 0.6667, 0.2459], ["N", 0.8333, 1.0, 0.2459], ["N", 0.6667, 0.1667, 0.2459], ["N", 0.8333, 0.5, 0.2459], ["N", 0.0, 0.8333, 0.2459], ["N", 1.0, 0.3333, 0.2459], ["H", 0.3333, 1.0, 0.2686], ["H", 0.1667, 0.1667, 0.2686], ["H", 0.3333, 0.5, 0.2686], ["H", 0.5, 0.8333, 0.2686], ["H", 0.6667, 0.6667, 0.2686], ["H", 0.6667, 0.1667, 0.2686], ["H", 0.8333, 0.5, 0.2686], ["H", 0.0, 0.8333, 0.2686], ["H", 1.0, 0.3333, 0.2686], ["Zr", 0.169, 0.0256, 0.9347], ["Zr", 0.1418, 0.1485, 0.6901], ["O", 0.6799, 0.861, 0.9593], ["Zr", 0.0257, 0.8168, 0.7456], ["N", 0.3657, 0.8409, 0.717], ["O", 0.194, 0.4957, 0.8999], ["O", 0.3434, 0.2556, 0.7918], ["O", 0.7118, 0.7639, 0.9121], ["O", 0.8472, 0.7979, 0.722], ["Zr", 0.5193, 0.7205, 0.8133], ["O", 0.4623, 0.5911, 0.7281], ["O", 0.4244, 0.1925, 0.7307], ["O", 0.8117, 0.104, 0.7716], ["O", 0.8143, 0.1037, 0.6637], ["O", 0.9785, 0.1732, 0.9079], ["O", 0.6533, 0.8069, 0.6624], ["Zr", 0.5807, 0.8978, 0.8737], ["O", 0.1803, 0.7701, 0.837], ["O", 0.7581, 0.2145, 0.8472], ["N", 0.2233, 0.2879, 0.7261], ["Er", 0.304, 0.8053, 0.9304], ["O", 0.6874, 0.0407, 0.9086], ["O", 0.7957, 0.9485, 0.8744], ["Zr", 0.5283, 0.6758, 0.9373], ["Zr", 0.4798, 0.3454, 0.9343], ["O", 0.6929, 0.5313, 0.8432], ["O", 0.8881, 0.802, 0.7776], ["O", 0.3723, 0.376, 0.8449], ["O", 0.284, 0.9713, 0.9027], ["N", 0.1452, 0.8461, 0.9552], ["Zr", 0.8442, 0.9593, 0.7941], ["O", 0.4579, 0.9848, 0.7864], ["Zr", 0.3984, 0.1513, 0.8765], ["O", 0.3119, 0.139, 0.6684], ["Zr", 0.8308, 0.5369, 0.6893], ["Zr", 0.3687, 0.0289, 0.6997], ["O", 0.7035, 0.5202, 0.7843], ["N", 0.5858, 0.2699, 0.9044], ["O", 0.9448, 0.0881, 0.829], ["O", 0.9497, 0.0951, 0.7128], ["O", 0.9384, 0.7889, 0.8457], ["Zr", 0.3003, 0.5265, 0.7603], ["O", 0.129, 0.3673, 0.7805], ["O", 0.6507, 0.9083, 0.7138], ["O", 0.4885, 0.0056, 0.9567], ["O", 0.6027, 0.2623, 0.7929], ["Zr", 0.3625, 0.513, 0.8728], ["O", 0.6295, 0.3206, 0.961], ["Er", 0.6499, 0.3036, 0.7471], ["O", 0.0473, 0.0925, 0.7734], ["Zr", 0.5239, 0.9079, 0.7514], ["O", 0.9109, 0.3782, 0.8911], ["O", 0.9918, 0.9865, 0.6637], ["O", 0.2928, 0.6087, 0.8425], ["O", 0.9937, 0.0146, 0.9568], ["Zr", 0.9057, 0.1805, 0.8655], ["O", 0.8244, 0.678, 0.6648], ["O", 0.8106, 0.5821, 0.8953], ["Zr", 0.7494, 0.4001, 0.8705], ["Zr", 0.0396, 0.3679, 0.9297], ["Zr", 0.7474, 0.7232, 0.8682], ["O", 0.004, 0.5236, 0.953], ["O", 0.7028, 0.4964, 0.7242], ["Zr", 0.5812, 0.108, 0.822], ["O", 0.4791, 0.5061, 0.908], ["O", 0.4703, 0.5393, 0.7893], ["N", 0.329, 0.6425, 0.6688], ["N", 0.3541, 0.7155, 0.7789], ["O", 0.01, 0.5377, 0.6672], ["O", 0.5478, 0.2643, 0.8449], ["O", 0.4822, 0.4832, 0.667], ["O", 0.1627, 0.9944, 0.7173], ["O", 0.8276, 0.6654, 0.9602], ["Zr", 0.3387, 0.4763, 0.6927], ["O", 0.3305, 0.1822, 0.9613], ["Zr", 0.1737, 0.6641, 0.6955], ["O", 0.0376, 0.6836, 0.7811], ["O", 0.2205, 0.0582, 0.8501], ["Zr", 0.1023, 0.5501, 0.8616], ["Zr", 0.4969, 0.8336, 0.6819], ["O", 0.613, 0.933, 0.8265], ["Zr", 0.82, 0.9069, 0.6906], ["N", 0.7146, 0.3329, 0.6701], ["Er", 0.6632, 0.6472, 0.751], ["Zr", 0.7351, 0.184, 0.6916], ["Zr", 0.5308, 0.3928, 0.812], ["Zr", 0.9861, 0.23, 0.7481], ["O", 0.1769, 0.3184, 0.6654], ["O", 0.0088, 0.6652, 0.7178], ["O", 0.0863, 0.3449, 0.8511], ["Zr", 0.6485, 0.1692, 0.9363], ["O", 0.8357, 0.2104, 0.9566], ["O", 0.114, 0.6952, 0.8949], ["O", 0.3681, 0.6846, 0.9602], ["O", 0.5156, 0.0183, 0.6668], ["O", 0.9246, 0.5197, 0.8392], ["O", 0.1558, 0.3524, 0.9595], ["Er", 0.1641, 0.2436, 0.8186], ["Zr", 0.2439, 0.8097, 0.7947], ["O", 0.0018, 0.8817, 0.9058], ["O", 0.8552, 0.3014, 0.7268], ["Zr", 0.9533, 0.6712, 0.9305], ["O", 0.1909, 0.5225, 0.7227], ["N", 0.5471, 0.6925, 0.859], ["Zr", 0.8327, 0.9696, 0.9247], ["O", 0.6385, 0.827, 0.7724], ["O", 0.2199, 0.8445, 0.6689], ["O", 0.5083, 0.5095, 0.9629], ["O", 0.4723, 0.0075, 0.8605], ["O", 0.7312, 0.767, 0.8192], ["Zr", 0.2542, 0.1512, 0.7546], ["O", 0.4502, 0.7624, 0.9053], ["Zr", 0.8709, 0.6474, 0.8107], ["O", 0.3086, 0.2181, 0.9072], ["O", 0.5782, 0.0969, 0.7241], ["O", 0.2033, 0.9452, 0.7708], ["Zr", 0.1196, 0.8665, 0.8683]]}, "structure_after_r2scan": {"lattice_angstrom": [[9.567, 5.524, 0.0], [-9.567, 5.524, 0.0], [0.0, 0.0, 44.853]], "sites_fractional": [["Ga", 0.0, 0.5008, 0.6266], ["Ga", 0.1743, 0.8312, 0.6285], ["Ga", 0.0002, 0.9929, 0.6226], ["Ga", 0.1678, 0.3283, 0.6248], ["Ga", 0.3303, 0.6553, 0.6262], ["Ga", 0.3343, 0.1627, 0.6275], ["Ga", 0.5017, 0.4951, 0.6266], ["Ga", 0.6676, 0.828, 0.6206], ["Ga", 0.5032, 0.0033, 0.6239], ["Ga", 0.6736, 0.332, 0.6292], ["Ga", 0.8334, 0.6667, 0.6246], ["Ga", 0.8354, 0.1584, 0.624], ["N", 0.1689, 0.664, 0.6118], ["N", 0.3348, 0.9986, 0.6116], ["N", 0.1686, 0.1622, 0.6111], ["N", 0.3344, 0.4939, 0.6108], ["N", 0.497, 0.8304, 0.6117], ["N", 0.5034, 0.3275, 0.6132], ["N", 0.665, 0.6594, 0.6097], ["N", 0.8355, 0.9943, 0.6087], ["N", 0.6711, 0.1666, 0.6111], ["N", 0.8339, 0.4989, 0.6116], ["N", 0.0066, 0.8283, 0.6115], ["N", 0.0012, 0.3324, 0.6125], ["Ga", 0.1668, 0.6668, 0.5684], ["Ga", 0.3326, 0.9998, 0.5681], ["Ga", 0.1679, 0.1667, 0.5676], ["Ga", 0.3339, 0.4996, 0.5677], ["Ga", 0.4982, 0.8328, 0.5676], ["Ga", 0.5008, 0.3323, 0.569], ["Ga", 0.6661, 0.6643, 0.5669], ["Ga", 0.8341, 0.0001, 0.5662], ["Ga", 0.6672, 0.1678, 0.5678], ["Ga", 0.833, 0.4992, 0.5683], ["Ga", 0.0014, 0.8319, 0.5679], ["Ga", 0.0006, 0.3342, 0.5682], ["N", 0.0, 0.5, 0.5534], ["N", 0.1667, 0.8333, 0.5534], ["N", 0.0, 0.0, 0.5534], ["N", 0.1667, 0.3333, 0.5534], ["N", 0.3333, 0.6667, 0.5534], ["N", 0.3333, 0.1667, 0.5534], ["N", 0.5, 0.5, 0.5534], ["N", 0.6667, 0.8333, 0.5534], ["N", 0.5, 0.0, 0.5534], ["N", 0.6667, 0.3333, 0.5534], ["N", 0.8333, 0.6667, 0.5534], ["N", 0.8333, 0.1667, 0.5534], ["Ga", 0.0, 0.5, 0.5097], ["Ga", 0.1667, 0.8333, 0.5097], ["Ga", 0.0, 0.0, 0.5097], ["Ga", 0.1667, 0.3333, 0.5097], ["Ga", 0.3333, 0.6667, 0.5097], ["Ga", 0.3333, 0.1667, 0.5097], ["Ga", 0.5, 0.5, 0.5097], ["Ga", 0.6667, 0.8333, 0.5097], ["Ga", 0.5, 0.0, 0.5097], ["Ga", 0.6667, 0.3333, 0.5097], ["Ga", 0.8333, 0.6667, 0.5097], ["Ga", 0.8333, 0.1667, 0.5097], ["N", 0.1667, 0.6667, 0.4955], ["N", 0.3333, 1.0, 0.4955], ["N", 0.1667, 0.1667, 0.4955], ["N", 0.3333, 0.5, 0.4955], ["N", 0.5, 0.8333, 0.4955], ["N", 0.5, 0.3333, 0.4955], ["N", 0.6667, 0.6667, 0.4955], ["N", 0.8333, 1.0, 0.4955], ["N", 0.6667, 0.1667, 0.4955], ["N", 0.8333, 0.5, 0.4955], ["N", 0.0, 0.8333, 0.4955], ["N", 1.0, 0.3333, 0.4955], ["Ga", 0.1667, 0.6667, 0.4518], ["Ga", 0.3333, 1.0, 0.4518], ["Ga", 0.1667, 0.1667, 0.4518], ["Ga", 0.3333, 0.5, 0.4518], ["Ga", 0.5, 0.8333, 0.4518], ["Ga", 0.5, 0.3333, 0.4518], ["Ga", 0.6667, 0.6667, 0.4518], ["Ga", 0.8333, 1.0, 0.4518], ["Ga", 0.6667, 0.1667, 0.4518], ["Ga", 0.8333, 0.5, 0.4518], ["Ga", 0.0, 0.8333, 0.4518], ["Ga", 1.0, 0.3333, 0.4518], ["N", 0.0, 0.5, 0.4376], ["N", 0.1667, 0.8333, 0.4376], ["N", 0.0, 0.0, 0.4376], ["N", 0.1667, 0.3333, 0.4376], ["N", 0.3333, 0.6667, 0.4376], ["N", 0.3333, 0.1667, 0.4376], ["N", 0.5, 0.5, 0.4376], ["N", 0.6667, 0.8333, 0.4376], ["N", 0.5, 0.0, 0.4376], ["N", 0.6667, 0.3333, 0.4376], ["N", 0.8333, 0.6667, 0.4376], ["N", 0.8333, 0.1667, 0.4376], ["Ga", 0.0, 0.5, 0.3939], ["Ga", 0.1667, 0.8333, 0.3939], ["Ga", 0.0, 0.0, 0.3939], ["Ga", 0.1667, 0.3333, 0.3939], ["Ga", 0.3333, 0.6667, 0.3939], ["Ga", 0.3333, 0.1667, 0.3939], ["Ga", 0.5, 0.5, 0.3939], ["Ga", 0.6667, 0.8333, 0.3939], ["Ga", 0.5, 0.0, 0.3939], ["Ga", 0.6667, 0.3333, 0.3939], ["Ga", 0.8333, 0.6667, 0.3939], ["Ga", 0.8333, 0.1667, 0.3939], ["N", 0.1667, 0.6667, 0.3797], ["N", 0.3333, 1.0, 0.3797], ["N", 0.1667, 0.1667, 0.3797], ["N", 0.3333, 0.5, 0.3797], ["N", 0.5, 0.8333, 0.3797], ["N", 0.5, 0.3333, 0.3797], ["N", 0.6667, 0.6667, 0.3797], ["N", 0.8333, 1.0, 0.3797], ["N", 0.6667, 0.1667, 0.3797], ["N", 0.8333, 0.5, 0.3797], ["N", 0.0, 0.8333, 0.3797], ["N", 1.0, 0.3333, 0.3797], ["H", 0.3333, 1.0, 0.3569], ["H", 0.1667, 0.1667, 0.3569], ["H", 0.3333, 0.5, 0.3569], ["H", 0.5, 0.8333, 0.3569], ["H", 0.6667, 0.6667, 0.3569], ["H", 0.6667, 0.1667, 0.3569], ["H", 0.8333, 0.5, 0.3569], ["H", 0.0, 0.8333, 0.3569], ["H", 1.0, 0.3333, 0.3569], ["Ga", 0.9992, 0.5048, 0.9968], ["Ga", 0.161, 0.8359, 0.9976], ["Ga", 0.9972, 0.0029, 0.9991], ["Ga", 0.1665, 0.3367, 0.0], ["Ga", 0.3339, 0.6677, 0.0007], ["Ga", 0.3325, 0.1692, 0.0024], ["Ga", 0.4996, 0.5027, 0.0037], ["Ga", 0.6679, 0.8415, 0.001], ["Ga", 0.4945, 0.9994, 0.9994], ["Ga", 0.6627, 0.3361, 0.0015], ["Ga", 0.8304, 0.6693, 0.0008], ["Ga", 0.8349, 0.1759, 0.9988], ["N", 0.1651, 0.6695, 0.0127], ["N", 0.3297, 0.9995, 0.0142], ["N", 0.1634, 0.1683, 0.0143], ["N", 0.3313, 0.5015, 0.0154], ["N", 0.4994, 0.8373, 0.0146], ["N", 0.4979, 0.3353, 0.0163], ["N", 0.6667, 0.6734, 0.0152], ["N", 0.8349, 0.009, 0.0136], ["N", 0.6638, 0.1667, 0.0136], ["N", 0.8332, 0.5015, 0.0138], ["N", 0.9974, 0.8374, 0.0143], ["N", 0.9995, 0.3402, 0.0136], ["Ga", 0.1658, 0.6669, 0.0568], ["Ga", 0.3326, 0.999, 0.0576], ["Ga", 0.1656, 0.1668, 0.0578], ["Ga", 0.3323, 0.5, 0.0584], ["Ga", 0.4999, 0.8341, 0.0579], ["Ga", 0.4998, 0.3332, 0.059], ["Ga", 0.6675, 0.6681, 0.0584], ["Ga", 0.8342, 0.0018, 0.0575], ["Ga", 0.6663, 0.1659, 0.0574], ["Ga", 0.8343, 0.5003, 0.0575], ["Ga", 0.0004, 0.8344, 0.0575], ["Ga", 0.9997, 0.3348, 0.0572], ["N", 0.0, 0.5, 0.0722], ["N", 0.1667, 0.8333, 0.0722], ["N", 0.0, 0.0, 0.0722], ["N", 0.1667, 0.3333, 0.0722], ["N", 0.3333, 0.6667, 0.0722], ["N", 0.3333, 0.1667, 0.0722], ["N", 0.5, 0.5, 0.0722], ["N", 0.6667, 0.8333, 0.0722], ["N", 0.5, 0.0, 0.0722], ["N", 0.6667, 0.3333, 0.0722], ["N", 0.8333, 0.6667, 0.0722], ["N", 0.8333, 0.1667, 0.0722], ["Ga", 0.0, 0.5, 0.1158], ["Ga", 0.1667, 0.8333, 0.1158], ["Ga", 0.0, 0.0, 0.1158], ["Ga", 0.1667, 0.3333, 0.1158], ["Ga", 0.3333, 0.6667, 0.1158], ["Ga", 0.3333, 0.1667, 0.1158], ["Ga", 0.5, 0.5, 0.1158], ["Ga", 0.6667, 0.8333, 0.1158], ["Ga", 0.5, 0.0, 0.1158], ["Ga", 0.6667, 0.3333, 0.1158], ["Ga", 0.8333, 0.6667, 0.1158], ["Ga", 0.8333, 0.1667, 0.1158], ["N", 0.1667, 0.6667, 0.1301], ["N", 0.3333, 1.0, 0.1301], ["N", 0.1667, 0.1667, 0.1301], ["N", 0.3333, 0.5, 0.1301], ["N", 0.5, 0.8333, 0.1301], ["N", 0.5, 0.3333, 0.1301], ["N", 0.6667, 0.6667, 0.1301], ["N", 0.8333, 1.0, 0.1301], ["N", 0.6667, 0.1667, 0.1301], ["N", 0.8333, 0.5, 0.1301], ["N", 0.0, 0.8333, 0.1301], ["N", 1.0, 0.3333, 0.1301], ["Ga", 0.1667, 0.6667, 0.1737], ["Ga", 0.3333, 1.0, 0.1737], ["Ga", 0.1667, 0.1667, 0.1737], ["Ga", 0.3333, 0.5, 0.1737], ["Ga", 0.5, 0.8333, 0.1737], ["Ga", 0.5, 0.3333, 0.1737], ["Ga", 0.6667, 0.6667, 0.1737], ["Ga", 0.8333, 1.0, 0.1737], ["Ga", 0.6667, 0.1667, 0.1737], ["Ga", 0.8333, 0.5, 0.1737], ["Ga", 0.0, 0.8333, 0.1737], ["Ga", 1.0, 0.3333, 0.1737], ["N", 0.0, 0.5, 0.188], ["N", 0.1667, 0.8333, 0.188], ["N", 0.0, 0.0, 0.188], ["N", 0.1667, 0.3333, 0.188], ["N", 0.3333, 0.6667, 0.188], ["N", 0.3333, 0.1667, 0.188], ["N", 0.5, 0.5, 0.188], ["N", 0.6667, 0.8333, 0.188], ["N", 0.5, 0.0, 0.188], ["N", 0.6667, 0.3333, 0.188], ["N", 0.8333, 0.6667, 0.188], ["N", 0.8333, 0.1667, 0.188], ["Ga", 0.0, 0.5, 0.2316], ["Ga", 0.1667, 0.8333, 0.2316], ["Ga", 0.0, 0.0, 0.2316], ["Ga", 0.1667, 0.3333, 0.2316], ["Ga", 0.3333, 0.6667, 0.2316], ["Ga", 0.3333, 0.1667, 0.2316], ["Ga", 0.5, 0.5, 0.2316], ["Ga", 0.6667, 0.8333, 0.2316], ["Ga", 0.5, 0.0, 0.2316], ["Ga", 0.6667, 0.3333, 0.2316], ["Ga", 0.8333, 0.6667, 0.2316], ["Ga", 0.8333, 0.1667, 0.2316], ["N", 0.1667, 0.6667, 0.2459], ["N", 0.3333, 1.0, 0.2459], ["N", 0.1667, 0.1667, 0.2459], ["N", 0.3333, 0.5, 0.2459], ["N", 0.5, 0.8333, 0.2459], ["N", 0.5, 0.3333, 0.2459], ["N", 0.6667, 0.6667, 0.2459], ["N", 0.8333, 1.0, 0.2459], ["N", 0.6667, 0.1667, 0.2459], ["N", 0.8333, 0.5, 0.2459], ["N", 0.0, 0.8333, 0.2459], ["N", 1.0, 0.3333, 0.2459], ["H", 0.3333, 1.0, 0.2686], ["H", 0.1667, 0.1667, 0.2686], ["H", 0.3333, 0.5, 0.2686], ["H", 0.5, 0.8333, 0.2686], ["H", 0.6667, 0.6667, 0.2686], ["H", 0.6667, 0.1667, 0.2686], ["H", 0.8333, 0.5, 0.2686], ["H", 0.0, 0.8333, 0.2686], ["H", 1.0, 0.3333, 0.2686], ["Zr", 0.1685, 0.0186, 0.9342], ["Zr", 0.1352, 0.1339, 0.6907], ["O", 0.6754, 0.8535, 0.9595], ["Zr", 0.0246, 0.8027, 0.7473], ["N", 0.3645, 0.8322, 0.7169], ["O", 0.1964, 0.4842, 0.8996], ["O", 0.3408, 0.2439, 0.7918], ["O", 0.7103, 0.7559, 0.913], ["O", 0.8406, 0.7641, 0.7222], ["Zr", 0.5146, 0.7045, 0.8146], ["O", 0.4571, 0.5529, 0.7304], ["O", 0.4246, 0.1763, 0.7319], ["O", 0.8029, 0.0825, 0.7724], ["O", 0.8262, 0.1169, 0.6638], ["O", 0.9784, 0.1657, 0.9086], ["O", 0.659, 0.8156, 0.6613], ["Zr", 0.5826, 0.8895, 0.8741], ["O", 0.18, 0.7518, 0.8377], ["O", 0.7609, 0.2025, 0.848], ["N", 0.2107, 0.268, 0.727], ["Er", 0.3068, 0.8035, 0.9305], ["O", 0.6864, 0.0333, 0.9093], ["O", 0.7971, 0.941, 0.8755], ["Zr", 0.5244, 0.6683, 0.9371], ["Zr", 0.4778, 0.3376, 0.9343], ["O", 0.692, 0.5177, 0.8442], ["O", 0.8838, 0.7872, 0.7783], ["O", 0.3684, 0.3498, 0.8463], ["O", 0.2862, 0.9651, 0.9028], ["N", 0.1478, 0.8406, 0.9553], ["Zr", 0.8396, 0.9422, 0.796], ["O", 0.4593, 0.9682, 0.7872], ["Zr", 0.3973, 0.1439, 0.8758], ["O", 0.3089, 0.1307, 0.6689], ["Zr", 0.8288, 0.5392, 0.6915], ["Zr", 0.3662, 0.0172, 0.6998], ["O", 0.701, 0.5079, 0.7856], ["N", 0.5842, 0.2607, 0.9045], ["O", 0.9482, 0.0765, 0.8299], ["O", 0.9398, 0.0653, 0.7143], ["O", 0.9393, 0.7753, 0.8471], ["Zr", 0.2963, 0.5064, 0.761], ["O", 0.1239, 0.3473, 0.781], ["O", 0.6388, 0.864, 0.7156], ["O", 0.4869, 0.9993, 0.9569], ["O", 0.6007, 0.2471, 0.7927], ["Zr", 0.3587, 0.4934, 0.8725], ["O", 0.6281, 0.3145, 0.9612], ["Er", 0.6466, 0.2824, 0.7473], ["O", 0.0439, 0.0737, 0.7745], ["Zr", 0.5259, 0.8916, 0.7523], ["O", 0.9154, 0.3708, 0.8912], ["O", 0.9855, 0.9759, 0.6636], ["O", 0.2958, 0.594, 0.8416], ["O", 0.9928, 0.0069, 0.9568], ["Zr", 0.9095, 0.1707, 0.8659], ["O", 0.819, 0.6784, 0.6656], ["O", 0.8117, 0.5719, 0.8959], ["Zr", 0.7513, 0.3899, 0.8707], ["Zr", 0.0402, 0.362, 0.9298], ["Zr", 0.7468, 0.7105, 0.8694], ["O", 0.0022, 0.5153, 0.9535], ["O", 0.6994, 0.4768, 0.7263], ["Zr", 0.5851, 0.0958, 0.8223], ["O", 0.4771, 0.4969, 0.9083], ["O", 0.4671, 0.5245, 0.7915], ["N", 0.332, 0.6373, 0.6691], ["N", 0.3529, 0.6999, 0.7784], ["O", 0.0063, 0.5365, 0.6675], ["O", 0.5527, 0.2522, 0.845], ["O", 0.4829, 0.4808, 0.6669], ["O", 0.16, 0.9813, 0.7177], ["O", 0.831, 0.6602, 0.9605], ["Zr", 0.3358, 0.4645, 0.693], ["O", 0.3282, 0.1741, 0.9613], ["Zr", 0.1744, 0.6552, 0.6958], ["O", 0.0372, 0.6734, 0.7822], ["O", 0.2222, 0.0415, 0.8492], ["Zr", 0.1053, 0.5405, 0.8616], ["Zr", 0.4986, 0.8273, 0.6827], ["O", 0.6176, 0.9206, 0.8271], ["Zr", 0.8166, 0.8783, 0.6913], ["N", 0.7144, 0.3369, 0.671], ["Er", 0.6595, 0.6292, 0.7525], ["Zr", 0.7389, 0.187, 0.6909], ["Zr", 0.5292, 0.3771, 0.8125], ["Zr", 0.9797, 0.2067, 0.7487], ["O", 0.1754, 0.3081, 0.666], ["O", 0.011, 0.6532, 0.7192], ["O", 0.0914, 0.3346, 0.8509], ["Zr", 0.6474, 0.1625, 0.9366], ["O", 0.835, 0.2036, 0.9569], ["O", 0.1193, 0.6861, 0.8958], ["O", 0.3639, 0.679, 0.9601], ["O", 0.5182, 0.0139, 0.6669], ["O", 0.9251, 0.5075, 0.8396], ["O", 0.1554, 0.3463, 0.9598], ["Er", 0.162, 0.2297, 0.8183], ["Zr", 0.2451, 0.7954, 0.7951], ["O", 0.0049, 0.8691, 0.9061], ["O", 0.8566, 0.286, 0.7276], ["Zr", 0.9554, 0.6645, 0.9307], ["O", 0.1987, 0.5163, 0.7225], ["N", 0.545, 0.6789, 0.8603], ["Zr", 0.829, 0.9626, 0.9254], ["O", 0.6358, 0.8061, 0.7739], ["O", 0.2198, 0.8371, 0.669], ["O", 0.5062, 0.5036, 0.9629], ["O", 0.473, 0.9958, 0.8602], ["O", 0.7321, 0.7531, 0.8211], ["Zr", 0.2517, 0.1354, 0.7552], ["O", 0.4505, 0.7603, 0.9059], ["Zr", 0.8679, 0.636, 0.8119], ["O", 0.3066, 0.2093, 0.9069], ["O", 0.5848, 0.0812, 0.7237], ["O", 0.2051, 0.9324, 0.7713], ["Zr", 0.1233, 0.8537, 0.8686]]}, "definitions": "The barrier for holes is the channel's valence edge less the insulator's, and that for electrons is the insulator's conduction edge less the channel's. By our own rule, the glass's valence edge passes over one filled level for every 20 anions, which in oxides usually puts it 0.2 to 0.7 eV under the highest, and with nitrogen can put it further. Its conduction edge passes over up to as many empty levels that are spread over fewer than ten atoms.", "run_times": ["r²SCAN and HSE06 on the channel's crystal in our DFT code (4 atoms): 11 s on 16 vCPUs (Intel Xeon).", "melt, quench and vibrations of the glass with PET-MAD, 6 runs (100 atoms): 1,784 to 2,529 s each on 4 vCPUs (AMD EPYC).", "r²SCAN relaxation of the glass in our DFT code, 6 runs (100 atoms): 247 to 504 s each on 16 vCPUs (AMD EPYC, Intel Xeon).", "levels of the glass in our DFT code, once with HSE06 and twice with dielectric-dependent PBE0, 6 runs (100 atoms): 262 to 524 s each on 16 vCPUs (AMD EPYC, Intel Xeon).", "melt and quench of the insulator on the channel with PET-MAD, 10 runs (285 atoms): 792 to 3,002 s each on 16 vCPUs (AMD EPYC, Intel Xeon).", "r²SCAN relaxation of the stack in our DFT code, 10 runs (375 atoms): 328 to 836 s each on 16 vCPUs (AMD EPYC, Intel Xeon)."]}